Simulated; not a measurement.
{"formula": "Li5FeBr8", "space_group": "Cmmm", "property": "magnetic ordering temperature, exchange couplings and magnons", "method": {"name": "r²SCAN+U (U = 2.5 eV on Fe) fit to collinear orders' energies, with a classical Monte Carlo", "program": "The DFT code and UppASD 6.0.2", "known_error": "On oxides and fluorides with a U it was mostly too low, and came within a quarter of the measured ordering temperature for 7 of 9 in our first test but only 1 of 11 in a second, where it gave 0.1 to 2 times the measured one, and it was far too high for a ferromagnetic iodide."}, "notes": ["These values belong to the calculated collinear order, which may well not be the real one, and another order would have others.", "The couplings are from the energies of collinear orders, with the relaxed crystal held. 10 runs were made, in cells of up to 28 atoms. The k-meshes have 16 to 27 points.", "The Curie–Weiss temperature is much rougher than an ordering temperature, and can have the wrong sign where couplings compete.", "A coupling's neighbours are the number of such pairs that an atom of its first site has, on average.", "With the same couplings, quantum spins S would have mean-field and Curie–Weiss temperatures (S + 1)/S times as large as these classical ones.", "With a U the couplings and magnons may still be too strong. Classical spins order too low, which can hide that in the temperature.", "The remaining notes are on the crystal's structure and ground state.", "In our tests on five chlorides and bromides, the gap in r²SCAN with a U was up to 1.5 eV too narrow.", "r²SCAN+U can choose the wrong magnetic order, or give one to a crystal that really has none."], "caution": "Some of these results are doubtful; see the notes after them.", "structure": {"cell": {"a": 7.752, "b": 10.878, "c": 7.729}, "sites": [["Li", "2a", 0, 0, 0], ["Li", "8m", 0.25, 0.25, 0.2333], ["Fe", "2d", 0, 0, 0.5], ["Br", "4i", 0, 0.2505, 0], ["Br", "4j", 0, 0.2368, 0.5], ["Br", "8o", 0.2345, 0, 0.2654]], "relaxed_in": "r²SCAN+U (U = 2.5 eV on Fe)", "starting_structure": "a guess, made by putting other elements into a structure that a learned potential had relaxed, and scaling its cell"}, "values": {"neel_temperature_K": null, "mean_field_temperature_K": null, "curie_weiss_temperature_K": -16, "model_keeps_the_order": null, "magnon_bandwidth_meV": null, "mean_spins_with_what_they_induce_μB": {"Fe": 5.0}, "chief_couplings": [{"pair": "Fe–Fe", "distance_Å": 6.68, "neighbours": 4, "spins": "half opposed", "J_meV": -0.31}, {"pair": "Fe–Fe", "distance_Å": 7.73, "neighbours": 2, "spins": "opposed", "J_meV": -0.78}, {"pair": "Fe–Fe", "distance_Å": 7.75, "neighbours": 2, "spins": "opposed", "J_meV": -0.65}]}, "ground_state": {"method": "r²SCAN+U", "program": "dft", "energy_above_hull_meV_per_atom": 4, "magnetic_order": "antiferromagnetic"}, "notes_on_the_results": {"notes": ["They are fitted to E = −Σ J e·e over pairs of unit vectors, so a positive J favours parallel spins. There are 3 couplings, out to 7.8 Å, which take in those of longer bonds. The fit misses the energies by 0.08 meV per spin, where those energies span 3.5 meV per spin. So large a misfit could hide weak couplings that matter, so the results are rough.", "All of one atom's couplings add up to: Fe +2.85 meV. In such a sum each counts as positive where it favours this order. In the model, parallel spins lie 3.5 meV per spin above this order, with the structure held.", "Cooled in UppASD, the model ends in a spiral or canted state, 0.07 meV per spin below this order. That gain is 4.8% of the cooled state's energy. In that state the Fe–Fe pairs at 6.68 Å that are parallel in this order have a mean cosine of −0.14, and the Fe–Fe pairs at 6.68 Å that are opposed in this order have a mean cosine of −0.31. The gain is under twice what the fit misses its own energies by, so it doesn't show which state is really lower.", "In a classical Monte Carlo (UppASD) the cooled state orders at 6.3 K, against 12 K in mean field. Since that state isn't the collinear order that was calculated, neither of its temperatures is given as a value."]}, "run_times": {"this_property": ["r²SCAN+U single point, 8 runs (28 atoms, spin-polarised): from 9 s (16 k-points) to 19 s (24 k-points) on 16 vCPUs (Intel Xeon), summing to 1.7 min.", "r²SCAN+U single point, 2 runs (28 atoms, 18 k-points, spin-polarised): 23 to 37 s each on 4 vCPUs (Intel Xeon).", "UppASD, classical Heisenberg Monte Carlo temperature scan with the model's ground state (2 spins and 8 couplings per cell, supercells of some thousands of spins): 31 s on 16 vCPUs (AMD EPYC).", "Together these used 40 vCPU-minutes."]}}